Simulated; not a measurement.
{"subject": "A step of wet etching: the Ge–Ge bond of Ge(GeH₃)₃–GeH₃, attacked in water by HF₂⁻, with 3 further water molecules", "context": "The cluster is a free molecule that stands for one site of germanium, with no lattice to hold it. The etchant is met in buffered and dilute HF. Clusters and etchants are crossed systematically, so this needn't be a workable etch, and one step's rate isn't a film's etch rate.", "cluster_smiles": "[GeH3][Ge:1]([GeH3])([GeH3])[GeH3:2]", "etchant_smiles": "[F-:3].F", "numbered_atoms": "1 is the centre, 2 leaves it, and 3 or an atom like it attacks. Protons on N, O, S and halogens are free to move, so the names are of the starting forms.", "total_charge": -1, "method": {"search": "A learned potential (OrbMol-v2), with a correction for the solvent that we fitted to DFT, searched at random for the complexes, intermediates and saddles, with protons passing directly or by way of the other molecules. It kept only paths on which the named etchant breaks the named bond, though a water may bind the centre too, and which leave the cluster's other bonds whole. So an attack by another of the molecules, on another bond or on a capping group may be faster. Most of that search ran on a quicker network that we taught to copy the potential, which then refined the lowest. All structures are closed shells, so no path by way of radicals, or of the solid's own electrons and holes, was searched.", "structures_and_vibrations": "B3LYP-D4 in PySCF, in a C-PCM continuum of water with SMD's radii (but at least 2 Å for metals), then converged the lowest candidates, followed each saddle downhill to both its ends by relaxations in short steps, and gave the vibrations, by differences of its forces. Its basis is def2-SVP on H to F, and def2-TZVP on heavier atoms without the main groups' f functions, with diffuse functions on N, chalcogens and halogens. Every structure, vibration and energy here is from DFT or beyond. ", "energies": "Final energies are single points by PySCF, in the def2-TZVPD basis with density fitting, in SMD's continuum of water at 25 °C, with SMD18's radii for Br and I and at least 2 Å for each metal. Elements past Kr have def2's scalar-relativistic core potentials, and there is no other relativity, no spin–orbit coupling and no counterpoise correction. The second continuum is C-PCM, with 1.2 times the van der Waals radii (1.32 Å for H, and at least 2.4 Å for metals) and no surface tensions. The values in a vacuum are on the same structures. There most ions with two or more negative charges don't bind their last electrons, which only the basis holds in.", "charges_and_bond_orders": "Charges, Wiberg's bond orders (both in intrinsic atomic orbitals) and frontier levels are ωB97M-V's in SMD. Atoms are numbered by their lines in that point's own structure, and angles are in degrees.", "free_energies": "A free energy adds to each method's energy the zero-point and thermal terms of a rigid rotor and harmonic oscillator, with Grimme's free-rotor entropy for soft modes, at 1 mol/L. Each state is the lowest arrangement that was found for it, with no symmetry number or entropy of conformers, so values are for one bond. Changes of conformer and of hydrogen bonds, the moves of protons away from an intermediate's centre or within the reactants' and products' complexes, and a metal's uptake of water are all taken to be fast.", "barriers_and_rates": "The barrier is the largest rise in free energy along the path, from the separate reactants, their complex, or any intermediate that is reached before that rise's top. B3LYP-D4, with estimated thermal terms, judges which minima off the path are so reached. But where such a minimum seemed deep enough to raise the barrier, and its way in lay within about 30 kJ/mol of that top, ωB97M-V at 25 °C settles it for all methods. Every method's barrier is along the path that is lowest by ωB97M-V, which needn't be its own lowest. Rates are Eyring's, with no tunnelling or recrossing. The continuum is that of pure water at 25 °C at every temperature, which is a rough stand-in for a hot or concentrated bath, and its own entropy is counted in the energy. Bringing molecules together costs a gas's entropy here, so a barrier from the separate reactants probably grows too fast with temperature, by roughly 15 kJ/mol in 100 K, and these rates give no reliable activation energy."}, "known_errors": "These calculations missed their check against measurements, in every method. On 31 measured rates of molecules in water, ωB97M-V's barriers are 13 kJ/mol (17%) off on average, which is over a hundredfold in rate. It orders 49 of 53 clearly different pairs of molecules' rates rightly, but its differences are about as far off as the measured ones are large. Against 19 etch rates of Si, Ge and their compounds, each taken as one site's barrier, it's 27 kJ/mol (30%) off, and orders only 16 of 21 clear pairs rightly, so it doesn't predict selectivities. Its 22 activation energies are 30 kJ/mol (51%) too low on average. No molecule tested an oxidation, fluoride's attack on Si, or any bond of Si or Ge but Si–O, and nothing tested HfO₂, ZrO₂, a low-k film or any III–V compound but AlN. For bonds of Ge, ωB97M-V rightly makes SiGe slower than Si in TMAH, but with a barrier 40 kJ/mol (46%) too high. That of Ge in H₂O₂ is 57 (83%) too high, which wrongly makes it slower than Si there, though it really etches far faster. In our own tests, three new searches in place of the one, with an earlier and less thorough way of following them up, moved 102 barriers by 4 kJ/mol (6%) on average, 13 of them by over 10, and by at most 26. Converging and vibrating the structures again in a triple-zeta basis on every atom moved 21 smaller cases' barriers by 1.2 kJ/mol (1.4%) on average, and by at most 4. The forces leave out the grid's response. Adding it, on a finer grid, moved 34 structures' free energies by 0.3 kJ/mol on average (0.4% of a typical barrier), and by at most 3.", "separate_reactants": {"about": "The zero of every level is the cluster alone at 1 mol/L, and the etchant together with its waters at 1 mol/L, each in the continuum. The etchant's waters are arranged as in a further search, for forms with fewer hydrogen bonds, whose softer vibrations lower the free energy. ", "cluster": {"centre": "Ge2", "centre's_charge": -0.1, "centre's_neighbours": [{"atoms": "Ge2–Ge5", "group": "GeH₃, which leaves", "length_ang": 2.438, "bond_order": 0.98, "charge": 0.29}, {"atoms": "Ge2–Ge1", "group": "GeH₃", "length_ang": 2.438, "bond_order": 0.98, "charge": 0.29, "angle_from_the_leaving_atom": 110}, {"atoms": "Ge2–Ge3", "group": "GeH₃", "length_ang": 2.438, "bond_order": 0.98, "charge": 0.29, "angle_from_the_leaving_atom": 110}, {"atoms": "Ge2–Ge4", "group": "GeH₃", "length_ang": 2.438, "bond_order": 0.98, "charge": 0.29, "angle_from_the_leaving_atom": 109}], "highest_filled_eV": -9.221, "lowest_empty_eV": 1.117}, "etchant_with_its_waters": {"molecules": "HF₂⁻ + 3 H₂O", "highest_filled_eV": -11.33, "imaginary_modes_counted_as_real_per_cm": ["52i"]}}, "mechanism": "direct: no adduct of the new group was found to lie on the path", "lowest_path_found": [{"point": "the reactants' complex", "molecules": "Ge₅H₁₂ + HF₂⁻ + 3 H₂O", "free_energy_at_25_C_kJ_per_mol": {"ωB97M-V": 38.8, "PBE0-D3(BJ)": 35.9, "r²SCAN-D4": 35.3, "LC-ωPBE-D3(BJ)": 38.3, "ωB97M-V in C-PCM": 49.8}, "energy_without_thermal_terms_by_ωB97M-V_kJ_per_mol": -29.3, "centre": "Ge2", "centre's_charge": -0.11, "centre's_neighbours": [{"atoms": "Ge2–Ge5", "group": "GeH₃, which leaves", "length_ang": 2.44, "bond_order": 0.98, "charge": 0.28}, {"atoms": "Ge2–Ge1", "group": "GeH₃", "length_ang": 2.44, "bond_order": 0.98, "charge": 0.28, "angle_from_the_leaving_atom": 112}, {"atoms": "Ge2–Ge3", "group": "GeH₃", "length_ang": 2.438, "bond_order": 0.98, "charge": 0.29, "angle_from_the_leaving_atom": 110}, {"atoms": "Ge2–Ge4", "group": "GeH₃", "length_ang": 2.44, "bond_order": 0.98, "charge": 0.29, "angle_from_the_leaving_atom": 108}]}, {"point": "held point 1", "what": "No lower saddle was found for this part, in which Ge2–F7 forms and Ge2–Ge5 breaks. In its place this is the structure relaxed with Ge2–Ge5 held apart, from which DFT falls to the bonded side when it's let go.", "force_left_on_that_bond_eV_per_ang": 0.11, "free_energy_at_25_C_kJ_per_mol": {"ωB97M-V": 173.5, "PBE0-D3(BJ)": 182.6, "r²SCAN-D4": 175.5, "LC-ωPBE-D3(BJ)": 199.8, "ωB97M-V in C-PCM": 187.0}, "energy_without_thermal_terms_by_ωB97M-V_kJ_per_mol": 112.6, "centre": "Ge2", "centre's_charge": 0.47, "centre's_neighbours": [{"atoms": "Ge2–Ge5", "group": "GeH₃, which leaves", "length_ang": 4.396, "bond_order": 0, "charge": -0.45}, {"atoms": "Ge2–Ge1", "group": "GeH₃", "length_ang": 2.446, "bond_order": 0.96, "charge": 0.29, "angle_from_the_leaving_atom": 101}, {"atoms": "Ge2–Ge3", "group": "GeH₃", "length_ang": 2.451, "bond_order": 0.96, "charge": 0.27, "angle_from_the_leaving_atom": 65}, {"atoms": "Ge2–Ge4", "group": "GeH₃", "length_ang": 2.449, "bond_order": 0.96, "charge": 0.28, "angle_from_the_leaving_atom": 71}, {"atoms": "Ge2–F7", "group": "F", "length_ang": 1.862, "bond_order": 0.54, "charge": -0.59, "hydrogen_bonds_accepted": 1, "angle_from_the_leaving_atom": 156}]}, {"point": "intermediate 1", "what": "an intermediate with the bond broken and a new group on the centre", "molecules": "Ge₄H₉F + GeH₃⁻ + HF + 3 H₂O", "free_energy_at_25_C_kJ_per_mol": {"ωB97M-V": 163.5, "PBE0-D3(BJ)": 169.2, "r²SCAN-D4": 162.0, "LC-ωPBE-D3(BJ)": 187.3, "ωB97M-V in C-PCM": 159.4}, "energy_without_thermal_terms_by_ωB97M-V_kJ_per_mol": 95.8, "centre": "Ge2", "centre's_charge": 0.4, "centre's_neighbours": [{"atoms": "Ge2–Ge5", "group": "GeH₃, which leaves", "length_ang": 3.627, "bond_order": 0.08, "charge": -0.32}, {"atoms": "Ge2–Ge1", "group": "GeH₃", "length_ang": 2.445, "bond_order": 0.96, "charge": 0.29, "angle_from_the_leaving_atom": 79}, {"atoms": "Ge2–Ge3", "group": "GeH₃", "length_ang": 2.446, "bond_order": 0.96, "charge": 0.29, "angle_from_the_leaving_atom": 94}, {"atoms": "Ge2–Ge4", "group": "GeH₃", "length_ang": 2.446, "bond_order": 0.96, "charge": 0.28, "angle_from_the_leaving_atom": 77}, {"atoms": "Ge2–F6", "group": "F", "length_ang": 1.929, "bond_order": 0.44, "charge": -0.62, "hydrogen_bonds_accepted": 1, "angle_from_the_leaving_atom": 167}]}, {"point": "saddle 1", "what": "Between the two ends of its descents, H23 moves from F7 to O10 and H29 moves from O10 to Ge5.", "unstable_mode_per_cm": "1210i", "that_mode_mostly_changes": ["O10–H29", "Ge5–H29"], "free_energy_at_25_C_kJ_per_mol": {"ωB97M-V": 179.4, "PBE0-D3(BJ)": 182.3, "r²SCAN-D4": 170.2, "LC-ωPBE-D3(BJ)": 191.5, "ωB97M-V in C-PCM": 187.7}, "energy_without_thermal_terms_by_ωB97M-V_kJ_per_mol": 134.4, "centre": "Ge2", "centre's_charge": 0.46, "centre's_neighbours": [{"atoms": "Ge2–Ge5", "group": "GeH₃, which leaves", "length_ang": 3.841, "bond_order": 0, "charge": -0.12}, {"atoms": "Ge2–Ge1", "group": "GeH₃", "length_ang": 2.449, "bond_order": 0.96, "charge": 0.29, "angle_from_the_leaving_atom": 76}, {"atoms": "Ge2–Ge3", "group": "GeH₃", "length_ang": 2.449, "bond_order": 0.96, "charge": 0.28, "angle_from_the_leaving_atom": 75}, {"atoms": "Ge2–Ge4", "group": "GeH₃", "length_ang": 2.452, "bond_order": 0.96, "charge": 0.28, "angle_from_the_leaving_atom": 90}, {"atoms": "Ge2–F6", "group": "F", "length_ang": 1.871, "bond_order": 0.53, "charge": -0.59, "hydrogen_bonds_accepted": 1, "angle_from_the_leaving_atom": 169}], "other_changing_bonds": [{"atoms": "Ge5–H29", "length_ang": 1.878, "bond_order": 0.53}, {"atoms": "F7–H23", "length_ang": 1.287, "bond_order": 0.29}, {"atoms": "O10–H23", "length_ang": 1.096, "bond_order": 0.55}, {"atoms": "O10–H29", "length_ang": 1.231, "bond_order": 0.4}]}, {"point": "the products' complex", "molecules": "Ge₄H₉F₂⁻ + GeH₄ + 3 H₂O", "free_energy_at_25_C_kJ_per_mol": {"ωB97M-V": 50.7, "PBE0-D3(BJ)": 76.8, "r²SCAN-D4": 59.7, "LC-ωPBE-D3(BJ)": 62.0, "ωB97M-V in C-PCM": 59.6}, "energy_without_thermal_terms_by_ωB97M-V_kJ_per_mol": -6.4, "centre": "Ge2", "centre's_charge": 0.5, "centre's_neighbours": [{"atoms": "Ge2–Ge5", "group": "GeH₄, which leaves", "length_ang": 4.26, "bond_order": 0, "charge": 0.39}, {"atoms": "Ge2–Ge1", "group": "GeH₃", "length_ang": 2.438, "bond_order": 0.96, "charge": 0.28}, {"atoms": "Ge2–Ge3", "group": "GeH₃", "length_ang": 2.439, "bond_order": 0.96, "charge": 0.28}, {"atoms": "Ge2–Ge4", "group": "GeH₃", "length_ang": 2.439, "bond_order": 0.96, "charge": 0.28}, {"atoms": "Ge2–F6", "group": "F", "length_ang": 1.888, "bond_order": 0.48, "charge": -0.65, "hydrogen_bonds_accepted": 0}, {"atoms": "Ge2–F7", "group": "F", "length_ang": 2.43, "bond_order": 0.14, "charge": -0.63, "hydrogen_bonds_accepted": 3}]}], "barrier": {"at_25_C_kJ_per_mol": {"ωB97M-V": 179.4, "PBE0-D3(BJ)": 182.6, "r²SCAN-D4": 175.5, "LC-ωPBE-D3(BJ)": 199.8, "ωB97M-V in C-PCM": 187.7}, "range_over_the_methods_kJ_per_mol": 24.3, "that_range_as_percent_of_ωB97M-V's_barrier": 14, "by_ωB97M-V_it_runs": "from the separate reactants to saddle 1", "its_parts_by_ωB97M-V_kJ_per_mol": {"energy_in_a_vacuum": 113.9, "the_continuum": 20.6, "zero_point_energy": -12.2, "thermal_enthalpy": -0.6, "minus_T_times_entropy": 57.7}, "the_same_rise_by_the_structures'_B3LYP-D4_kJ_per_mol": 184.5}, "rates": [{"celsius": 25, "barrier_by_ωB97M-V_kJ_per_mol": 179.4, "log10_of_the_rate_per_second_with_1_mol_per_L_of_etchant": {"ωB97M-V": -18.6, "PBE0-D3(BJ)": -19.2, "r²SCAN-D4": -17.9, "LC-ωPBE-D3(BJ)": -22.2, "ωB97M-V in C-PCM": -20.1}, "log10_of_the_dilute_rate_constant_from_the_separate_reactants_by_ωB97M-V_L_per_mol_s": -18.6}, {"celsius": 80, "barrier_by_ωB97M-V_kJ_per_mol": 189.8, "log10_of_the_rate_per_second_with_1_mol_per_L_of_etchant": {"ωB97M-V": -15.2, "PBE0-D3(BJ)": -15.7, "r²SCAN-D4": -14.7, "LC-ωPBE-D3(BJ)": -18.3, "ωB97M-V in C-PCM": -16.4}}], "net_reaction": {"about": "That bond's reaction with the neutral reagent, between separate molecules in the continuum with no explicit water, each at 1 mol/L but for water, which is pure. Against eight measured equilibria, ωB97M-V's net reactions are 28 kJ/mol (109%) too favourable for the four in which HF replaces a borate's OH, and 6 (47%) off on average for the rest. Against the NBS tables (Wagman et al., J. Phys. Chem. Ref. Data 11, Suppl. 2, 1982), ωB97M-V in SMD hydrates a lone HF 14 kJ/mol (43%) too weakly, and a water 4 kJ/mol (16%) too strongly, which by itself makes the side with HF too high.", "smiles": "F + [GeH3][Ge]([GeH3])([GeH3])[GeH3] >> [F][Ge]([GeH3])([GeH3])[GeH3] + [GeH4]", "free_energy_at_25_C_kJ_per_mol": {"ωB97M-V": -11.3, "PBE0-D3(BJ)": 4.4, "r²SCAN-D4": -10.9, "LC-ωPBE-D3(BJ)": -2.8, "ωB97M-V in C-PCM": -5.8}, "energy_without_thermal_terms_by_ωB97M-V_kJ_per_mol": 2.6}, "other_saddles_or_held_points": {"about": "These are the structures' own B3LYP-D4 energies, with no thermal terms, above the reactants' complex. None is on the paths above.", "list": [{"between": ["intermediate 1", "a side reaction's product"], "is_a_saddle": false, "energy_kJ_per_mol": 160.9, "changing_bonds_ang": ["Ge–F 3.37"]}, {"between": ["intermediate 1", "an intermediate with the bond broken and a new group on the centre"], "is_a_saddle": false, "energy_kJ_per_mol": 181.6, "changing_bonds_ang": ["Ge–O 3.46"]}, {"between": ["an intermediate with the bond broken and a new group on the centre", "a side reaction's product"], "is_a_saddle": false, "energy_kJ_per_mol": 189.3, "changing_bonds_ang": ["Ge–F 3.37"]}]}, "starts_in_the_search": 9376, "series": ["Ge–GeH₃, with H or GeH₃ on the centre, in which what changes is the number of GeH₃ groups on the centre", "Ge–GeH₃, with OH or GeH₃ on the centre, in which what changes is the number of GeH₃ groups on the centre", "Ge–GeH₃, with F or GeH₃ on the centre, in which what changes is the number of GeH₃ groups on the centre", "Ge–GeH₃, with GeH₃ or OGeH₃ on the centre, in which what changes is the number of OGeH₃ groups on the centre", "Ge(GeH₃)₃–GeH₃ with each etchant"], "structures_ang": {"the separate cluster": ["Ge 1.900 -1.438 0.512", "Ge -0.003 -0.001 0.003", "Ge -2.070 -1.262 0.287", "Ge 0.167 0.778 -2.301", "Ge 0.001 1.920 1.503", "H 1.839 -1.941 1.971", "H 1.923 -2.671 -0.418", "H 3.230 -0.673 0.327", "H -2.196 -1.788 1.734", "H -2.112 -2.474 -0.669", "H -3.300 -0.376 -0.009", "H 0.114 -0.409 -3.287", "H -0.993 1.739 -2.645", "H 1.496 1.531 -2.528", "H 1.305 2.733 1.352", "H -1.187 2.859 1.193", "H -0.115 1.471 2.976"], "the reactants' complex": ["Ge 1.168 1.235 -0.495", "Ge 0.310 0.662 1.716", "Ge 1.276 -1.450 2.458", "Ge 0.979 2.418 3.272", "Ge -2.125 0.511 1.738", "F 0.909 -2.910 -2.512", "F 1.353 -1.465 -4.225", "O -2.082 0.167 -2.053", "O -0.442 0.597 -4.291", "O -1.049 -2.105 -0.930", "H 1.244 0.008 -1.422", "H 2.593 1.820 -0.360", "H 0.279 2.303 -1.166", "H 0.826 -2.611 1.543", "H 2.819 -1.392 2.429", "H 0.836 -1.783 3.900", "H 2.517 2.552 3.324", "H 0.397 3.785 2.851", "H 0.479 2.108 4.701", "H -2.657 0.745 3.170", "H -2.624 -0.871 1.267", "H -2.745 1.586 0.818", "H 1.141 -2.173 -3.386", "H -1.951 0.892 -1.422", "H -1.702 -0.630 -1.604", "H 0.208 -0.137 -4.261", "H -1.008 0.460 -3.498", "H -0.294 -2.408 -1.496", "H -0.655 -1.913 -0.065"], "held point 1": ["Ge -3.145 -2.481 -1.243", "Ge -1.803 -0.613 -0.410", "Ge -0.131 -1.237 1.271", "Ge -1.160 1.023 -2.115", "Ge 2.175 -1.625 -1.984", "F 2.512 2.099 2.231", "F -3.038 0.355 0.594", "O 0.494 2.712 1.066", "O 4.162 0.299 0.851", "O -1.713 1.949 2.374", "H -4.317 -1.956 -2.095", "H -2.249 -3.385 -2.110", "H -3.701 -3.298 -0.061", "H 0.224 -2.727 1.109", "H -0.746 -1.021 2.670", "H 1.140 -0.387 1.134", "H 0.201 1.665 -1.783", "H -1.074 0.349 -3.496", "H -2.239 2.126 -2.155", "H 2.992 -2.499 -0.910", "H 3.284 -1.816 -3.134", "H 2.813 -0.234 -1.476", "H -2.255 1.400 1.767", "H 0.474 2.278 0.197", "H 1.647 2.344 1.740", "H 3.550 0.915 1.301", "H 3.684 0.022 0.045", "H -0.330 2.404 1.542", "H -1.450 1.339 3.081"], "intermediate 1": ["Ge 1.423 -0.688 1.648", "Ge -0.625 0.498 1.035", "Ge -2.352 0.559 2.765", "Ge -1.444 0.825 -1.247", "Ge -1.451 -2.869 -0.030", "F 0.082 2.280 1.247", "F 0.833 3.847 -2.610", "O 1.811 2.578 -0.791", "O 2.554 0.124 -1.653", "O 0.975 -2.035 -2.320", "H 1.259 -1.209 3.092", "H 2.621 0.282 1.608", "H 1.702 -1.885 0.724", "H -3.742 0.314 2.144", "H -2.359 1.934 3.467", "H -2.082 -0.534 3.818", "H -1.855 2.308 -1.370", "H -2.685 -0.054 -1.492", "H -0.386 0.519 -2.319", "H -1.406 -1.507 0.869", "H -3.048 -2.954 0.070", "H -1.197 -3.793 1.256", "H 1.223 3.303 -1.849", "H 1.195 2.509 -0.024", "H 2.012 1.647 -1.073", "H 3.206 -0.228 -1.028", "H 1.948 -0.635 -1.839", "H 1.540 -2.820 -2.393", "H 0.248 -2.315 -1.706"], "saddle 1": ["Ge -2.063 -0.461 0.380", "Ge -0.184 -1.194 -1.008", "Ge 1.961 -1.724 0.050", "Ge -0.041 -0.186 -3.239", "Ge 1.010 2.117 0.529", "F -0.758 -2.926 -1.423", "F -1.430 1.448 4.060", "O 0.678 -3.977 -3.529", "O -1.979 3.513 2.515", "O 0.514 0.453 3.106", "H -1.956 -1.070 1.790", "H -3.358 -0.967 -0.289", "H -2.108 1.071 0.481", "H 2.928 -0.532 -0.042", "H 2.566 -2.928 -0.701", "H 1.758 -2.107 1.528", "H -0.526 -1.213 -4.284", "H 1.414 0.205 -3.559", "H -0.931 1.069 -3.322", "H 0.687 1.391 -0.839", "H 0.104 3.400 0.335", "H 2.419 2.724 0.166", "H -0.370 0.905 3.571", "H 0.155 -3.643 -2.773", "H 0.596 -3.277 -4.195", "H -1.324 3.457 1.801", "H -1.776 2.734 3.096", "H 1.267 0.607 3.700", "H 0.749 1.110 2.093"], "the products' complex": ["Ge 0.558 2.140 0.401", "Ge -0.958 0.258 0.081", "Ge -2.259 -0.462 2.014", "Ge -0.411 -1.446 -1.577", "Ge -0.685 2.211 -3.695", "F -2.329 1.150 -0.862", "F 0.797 -0.887 1.311", "O 1.609 0.065 3.628", "O 0.510 -3.453 1.845", "O 3.124 -1.077 0.080", "H 0.763 2.413 1.906", "H -0.025 3.417 -0.242", "H 1.934 1.858 -0.233", "H -2.337 -2.001 2.080", "H -3.700 0.091 1.930", "H -1.621 0.047 3.322", "H -1.396 -1.375 -2.764", "H -0.508 -2.854 -0.953", "H 1.018 -1.258 -2.127", "H -1.293 3.431 -2.985", "H 0.302 1.501 -2.757", "H -1.803 1.239 -4.107", "H 2.245 -0.993 0.528", "H 1.517 1.025 3.547", "H 1.290 -0.281 2.755", "H 0.599 -2.488 1.639", "H 0.091 -3.824 1.055", "H 0.062 2.683 -4.958", "H 2.903 -1.130 -0.862"]}, "run_times": ["search by a learned potential (OrbMol-v2) plus a model of solvation (29 atoms): 817 s on 32 vCPUs (AMD EPYC).", "convergence of saddles, with the descents to their ends, by B3LYP-D4 in C-PCM water, in PySCF, 13 runs (29 atoms): 172 to 3,783 s each on 16 vCPUs (AMD EPYC, Intel Xeon).", "relaxation of the lowest candidates by B3LYP-D4 in C-PCM water, in PySCF, 3 runs (29 atoms): 797 to 965 s each on 16 vCPUs (AMD EPYC).", "vibrations by B3LYP-D4 in C-PCM water, in PySCF, 5 runs (29 atoms): 1,008 to 1,581 s each on 32 vCPUs (AMD EPYC, Intel Xeon).", "search by a learned potential (OrbMol-v2) plus a model of solvation, 3 runs (12 to 17 atoms): 25 to 333 s each on 16 vCPUs (AMD EPYC).", "relaxation of the lowest candidates by B3LYP-D4 in C-PCM water, in PySCF, 2 runs (14 to 17 atoms): 65 to 110 s each on 8 vCPUs (AMD EPYC).", "vibrations by B3LYP-D4 in C-PCM water, in PySCF, 2 runs (14 to 17 atoms): 234 to 482 s each on 16 vCPUs (AMD EPYC, Intel Xeon).", "relaxation of the lowest candidates by B3LYP-D4 in C-PCM water, in PySCF, 3 runs (2 to 12 atoms): 12 to 105 s each on 4 vCPUs (AMD EPYC).", "vibrations by B3LYP-D4 in C-PCM water, in PySCF, 3 runs (2 to 12 atoms): 7 to 189 s each on 4 vCPUs (AMD EPYC).", "search by a learned potential (OrbMol-v2) plus a model of solvation, 2 runs (2 to 5 atoms): 11 to 15 s each on 4 vCPUs (AMD EPYC).", "def2-TZVPD single points in PySCF, in four functionals in SMD water, and in ωB97M-V also in C-PCM and a vacuum, 5 runs (29 atoms): 750 to 1,221 s each on 8 vCPUs (AMD EPYC, Intel Xeon).", "def2-TZVPD single points in PySCF, in four functionals in SMD water, and in ωB97M-V also in C-PCM and a vacuum, 5 runs (2 to 17 atoms): 11 to 311 s each on 4 vCPUs (AMD EPYC, Intel Xeon)."]}